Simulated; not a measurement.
{"formula": "CaHgSn", "space_group": "P6_3mc", "property": "Seebeck coefficient against doping and temperature", "of": {"carriers": "electrons"}, "method": {"name": "Boltzmann equation at a constant relaxation time, on HSE06's bands with spin–orbit coupling, as our own script fitted them to its levels and r²SCAN's", "program": "The DFT code and BoltzTraP2 26.3.1", "known_error": "In our tests on five undoped semimetals at 300 K, it had the wrong sign in two, and missed the measured coefficients by 8 to 79 μV/K, while it gave another, Fe₂VAl, a false gap of about 1 eV. In later tests with the DFT code on ScAs and WSi₂, whose bands overlap by over 1 eV, it had the right signs, and missed their small coefficients by up to 7 μV/K. Our only test on a doped crystal whose bands overlap by over 0.1 eV in r²SCAN was Cu₃SbSe₄, which is really a semiconductor, and there it missed measured coefficients by up to 370 μV/K."}, "notes": ["BoltzTraP2 interpolated the bands from 595 k-points that symmetry leaves distinct, and misses further points near the edges by about 3 meV.", "Each mass is that of one parabolic band with as many electrons and the same conductivity or Seebeck coefficient. Those are of the electrons alone, and count the undoped crystal's own among them.", "The values without an axis are for grains of all orientations side by side.", "While one sign of carrier conducts, the coefficient depends on how the relaxation time changes with energy, and not on its length. The second set of values has scattering in proportion to the density of states, which in doped crystals missed measurements by more, nearly always falling short, and sometimes had the wrong sign. Among undoped semimetals it had the measured sign in CoSi, NbP, NbAs, TaAs and ScAs, but on r²SCAN's bands not in Fe₂VAl.", "Doping only moves the Fermi level in the static crystal's bands, which is crude at 10²¹ per cm³. Phonon drag and polarons are left out, and whether the crystal can be so doped or so heated isn't calculated."], "caution": "Some of these results are doubtful; see the notes after them.", "values": {"net_doping_per_cm3": [1e+18, 1e+19, 1e+20, 1e+21], "seebeck_coefficient_microvolt_per_K": {"300 K": [-31, -32, -38, -34], "600 K": [-50, -51, -60, -64], "900 K": [-61, -62, -71, -84]}, "seebeck_coefficient_with_scattering_by_density_of_states_microvolt_per_K": {"300 K": [22, 21, 18, -26], "600 K": [35, 34, 26, -35], "900 K": [36, 35, 30, -27]}, "seebeck_coefficient_by_axis_microvolt_per_K": {"a": {"300 K": [-36, -37, -42, -32], "600 K": [-60, -61, -67, -63], "900 K": [-73, -74, -81, -84]}, "c": {"300 K": [-2, -4, -16, -42], "600 K": [-5, -6, -21, -72], "900 K": [-6, -7, -22, -89]}}, "conductivity_over_relaxation_time_1e18_per_ohm_m_s": {"300 K": [47, 48, 53, 120], "600 K": [52, 52, 57, 120], "900 K": [58, 58, 62, 120]}, "conductivity_over_relaxation_time_by_axis_1e18_per_ohm_m_s": {"a": {"300 K": [60, 60, 68, 150], "600 K": [64, 65, 71, 150], "900 K": [71, 71, 77, 150]}, "c": {"300 K": [22, 22, 23, 47], "600 K": [27, 27, 27, 49], "900 K": [32, 32, 33, 53]}}, "undoped_seebeck_coefficient_microvolt_per_K": {"300 K": -31, "600 K": -50, "900 K": -61}, "undoped_seebeck_coefficient_with_scattering_by_density_of_states_microvolt_per_K": {"300 K": 22, "600 K": 35, "900 K": 36}, "undoped_seebeck_coefficient_by_axis_microvolt_per_K": {"a": {"300 K": -36, "600 K": -60, "900 K": -73}, "c": {"300 K": -2, "600 K": -5, "900 K": -6}}, "undoped_conductivity_over_relaxation_time_1e18_per_ohm_m_s": {"300 K": 47, "600 K": 52, "900 K": 58}, "undoped_conductivity_over_relaxation_time_by_axis_1e18_per_ohm_m_s": {"a": {"300 K": 60, "600 K": 64, "900 K": 70}, "c": {"300 K": 22, "600 K": 27, "900 K": 32}}, "undoped_carriers_of_each_sign_per_cm3": {"300 K": 1.7e+20, "600 K": 2e+20, "900 K": 2.5e+20}, "fermi_level_above_the_conduction_band_bottom_eV": {"300 K": [0.11, 0.12, 0.14, 0.28], "600 K": [0.09, 0.1, 0.12, 0.27], "900 K": [0.07, 0.07, 0.1, 0.26]}, "conductivity_mass_in_electron_masses": {"300 K": [0.26, 0.26, 0.26, 0.28], "600 K": [0.27, 0.27, 0.27, 0.28], "900 K": [0.27, 0.27, 0.28, 0.29]}, "seebeck_mass_in_electron_masses": {"300 K": [1.3, 1.3, 1.5, 1.6], "600 K": [1.5, 1.5, 1.5, 1.5], "900 K": [1.5, 1.5, 1.5, 1.5]}, "highest_power_factor_over_relaxation_time_1e10_W_per_m_K2_s": {"300 K": 14, "600 K": 48, "900 K": 85}, "doping_at_that_power_factor_per_cm3": {"300 K": 5e+20, "600 K": 1e+21, "900 K": 1e+21}, "seebeck_coefficient_at_that_power_factor_microvolt_per_K": {"300 K": -41, "600 K": -64, "900 K": -84}, "overlap_of_these_bands_eV": 0.36}, "structure": {"cell": {"a": 4.834, "c": 7.809}, "sites": [["Ca", "2a", 0, 0, 0], ["Hg", "2b", "1/3", "2/3", 0.1854], ["Sn", "2b", "1/3", "2/3", 0.7873]], "relaxed_in": "r²SCAN", "starting_structure": "a calculated one from the Materials Project"}, "ground_state": {"method": "r²SCAN", "program": "dft", "energy_above_hull_meV_per_atom": 0, "magnetic_order": "none"}, "notes_on_the_results": {"notes": ["The bands are r²SCAN's, corrected by a fit to HSE06's own levels at 62 k-points. Near the edges the fit misses a point that is left out of it by about 18 meV, on average.", "The bands have an overlap of 0.36 eV, against an overlap of 0.28 eV in r²SCAN with spin–orbit coupling. A narrow gap or an overlap can change much with the method, and these results with it.", "Within 0.3 eV of their bottom, the conduction bands have minima at M (3 valleys), at a point near k = (0.01, 0, 0.31) (2 valleys, 0.10 eV higher) and at a point near k = (0.36, 0, 0.29) (12 valleys, 0.14 eV higher). Here k is in the reciprocal axes of the conventional cell. Near the valence band's top the fit misses one of HSE06's own levels by 28 meV. Valleys with a barrier of under 15 meV between them count as one.", "If the real crystal has a gap, even HSE06 may leave it too narrow or closed, since the structure was relaxed without one, which can move the bonds that set it.", "The undoped crystal's own electrons and holes change the coefficient by 10 μV/K or more up to 10²¹ per cm³ at 300 K, up to 10²¹ at 600 K and up to 10²¹ at 900 K, and the second set's often at heavier doping and lower temperature too. Those values hang on the overlap, and on giving electrons and holes the same relaxation time.", "The undoped values hang on the overlap, and the coefficient above all on the assumption that electrons and holes have the same relaxation time. At 300, 600 and 900 K the two sets disagree even in its sign, so the bands alone don't settle it.", "The highest power factor is sought among the dopings of 10¹⁷ to 10²¹ per cm³ that give the coefficient the carriers' own sign, and leave the Fermi level within 0.5 eV of the overlap. At 600 and 900 K it is still rising at one of those limits. At 300, 600 and 900 K its coefficient is under 100 μV/K in size, so the carriers' own conduction of heat would leave a poor thermoelectric."]}, "run_times": {"this_property": ["r²SCAN+SOC single point with band energies, 9 runs (6 atoms, 486 k-points): from 22 s (bands at 13 k-points) to 65 s (bands at 121 k-points) on 16 vCPUs (Intel Xeon), summing to 6.2 min.", "Gaussian-process model of a hybrid's correction to the bands, 5 runs: 2 to 3 s each on 4 vCPUs (AMD EPYC), summing to 14 s.", "HSE06+SOC single point with band energies, 4 runs (6 atoms, 48 k-points, light settings): from 2.6 min to 5.3 min (both of those: bands at 12 k-points) on 16 vCPUs (Intel Xeon), summing to 17 min.", "BoltzTraP2, band interpolation and Boltzmann transport (6 atoms, 18 bands, 595 irreducible k-points): 31 s on 4 vCPUs (AMD EPYC).", "BoltzTraP2, band interpolation and search for valleys (6 atoms, 18 bands, 595 irreducible k-points): 23 s on 4 vCPUs (AMD EPYC).", "Together these used 6.2 vCPU-hours."]}}